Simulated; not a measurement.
{"formula": "Fe2Rh5Pd", "space_group": "I4/mmm", "property": "electric field gradients and quadrupole couplings", "method": {"name": "r²SCAN", "program": "dft", "known_error": "In our tests on 74 crystals, none a known magnet or with a U, 83 quadrupole couplings lay typically 10% from the measured ones, but small ones can be far off, and in four salts with nearly degenerate d orbitals Fe's Mössbauer splittings were mostly 1.6 to 3 times too large."}, "notes": ["The gradients are those of the magnetic state, whose order, uneven filling of the orbitals or slight distortion can give a site a gradient or an asymmetry that the structure's symmetry forbids.", "The remaining notes are on the crystal's structure and ground state.", "r²SCAN puts the magnetic metals Cr, Fe and Co too low in energy beside many of their compounds, so one that has been made can seem unstable, most of all where that element is among its competing phases.", "r²SCAN can give a metal moments that are too large, or that the real one lacks, and can choose the wrong order."], "caution": "Some of these results are doubtful; see the notes after them.", "structure": {"cell": {"a": 5.373, "c": 7.555}, "sites": [["Fe", "4c", 0, 0.5, 0], ["Rh", "2a", 0, 0, 0], ["Rh", "8f", 0.25, 0.25, 0.25], ["Pd", "2b", 0, 0, 0.5]], "relaxed_in": "r²SCAN", "starting_structure": "a calculated one from the Alexandria database"}, "values": {"sites": null}, "ground_state": {"method": "r²SCAN", "program": "dft", "energy_above_hull_meV_per_atom": 41, "magnetic_order": "ferromagnetic"}, "notes_on_the_results": {"notes": ["The gradients are for atoms at rest. Vzz is the tensor's principal value of largest size, in 10²¹ V/m², and η its asymmetry. C_Q is the size of eQVzz/h, for ¹⁰⁵Pd, which has spin 5/2 and Q = +660 mb (Stone, IAEA, INDC(NDS)-0833, 2021). A site's number counts its element's sites in the structure's order. None is given as a value, since a gradient at Pd didn't settle.", "The gradient at Pd didn't settle, since its Vzz of about +0.18 changes by 0.04 on a coarser mesh of k-points.", "Vzz at other sites: Fe +1.46, Rh1 +0.03, Rh2 −0.57.", "At another element's site that isn't called unsure, a coarser mesh of k-points may change the gradient by up to a quarter, or by 0.04 × 10²¹ V/m² where it is small."]}, "run_times": {"this_property": ["r²SCAN single point with electric field gradients, 2 runs (8 atoms, spin-polarised): 32 s (12×12×12 k-mesh) and 51 s (15×15×15 k-mesh) on 16 vCPUs (AMD EPYC)."]}}